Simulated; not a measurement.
{"formula": "HfPd9Sb2", "space_group": "P4/mmm", "property": "Bader charges", "method": {"name": "r²SCAN, with Bader's analysis of the density", "program": "our DFT code", "known_error": "In our tests on over 100 crystals, our DFT code's and VASP's mean charges of an element differed by 0.01 e in the median, and by about 0.3 e at most, in perchlorates, where our DFT code's match a calculation with all the electrons."}, "notes": ["Sites are numbered by element in the order of the structure's list, and are given only where an element's atoms differ by 0.05 e or more.", "A Bader charge is not an oxidation state: in a salt it's usually smaller, and in an alloy it also counts how the atoms share the space.", "Our own script averages the atoms' charges, and gives any maximum of the density on a bond between two like atoms of a non-metal or metalloid to those atoms.", "Electrons between the atoms, as in an electride, count as an atom's unless the density has a maximum there.", "The values leave out spin–orbit coupling."], "structure": {"cell": {"a": 4.012, "c": 12.008}, "sites": [["Hf", "1a", 0, 0, 0], ["Pd", "1c", 0.5, 0.5, 0], ["Pd", "2e", 0, 0.5, 0.5], ["Pd", "2h", 0.5, 0.5, 0.3323], ["Pd", "4i", 0, 0.5, 0.1623], ["Sb", "2g", 0, 0, 0.3345]], "relaxed_in": "r²SCAN", "starting_structure": "a calculated one from the Alexandria database"}, "values": {"mean_charges_e": {"Hf": 1.86, "Pd": -0.33, "Sb": 0.57}, "charges_of_unlike_sites_e": {"Pd1": -0.53, "Pd2": -0.21, "Pd3": -0.22, "Pd4": -0.4}, "mean_basin_volumes_Å3": {"Hf": 12.4, "Pd": 16.2, "Sb": 17.5}}, "ground_state": {"method": "r²SCAN", "program": "our DFT code", "energy_above_hull_meV_per_atom": 46, "magnetic_order": "none"}, "run_times": {"this_property": ["Our DFT code, r²SCAN single point with Bader charges (12 atoms, 432 k-points): 55 s on 4 vCPUs (Intel Xeon)."]}}